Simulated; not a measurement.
{"formula": "Ba2CaCoV2F14", "space_group": "C2/c", "property": "Bader charges", "method": {"name": "r²SCAN+U (U = 2.3 eV on Co and 1 eV on V), with Bader's analysis of the density", "program": "our DFT code", "known_error": "In our tests on over 100 crystals, our DFT code's and VASP's mean charges of an element differed by 0.01 e in the median, and by about 0.3 e at most, in perchlorates, where our DFT code's match a calculation with all the electrons."}, "notes": ["A Bader charge is not an oxidation state: in a salt it's usually smaller, and in an alloy it also counts how the atoms share the space.", "Our own script averages the atoms' charges, and gives any maximum of the density on a bond between two like atoms of a non-metal or metalloid to those atoms.", "The remaining notes are on the crystal's structure and ground state.", "In our tests on five chlorides and bromides, the gap in r²SCAN with a U was up to 1.5 eV too narrow. We have tested no fluoride, whose gap may be several eV too narrow.", "r²SCAN+U can choose the wrong magnetic order, or give one to a crystal that really has none."], "values": {"mean_charges_e": {"Ba": 1.77, "Ca": 1.7, "Co": 1.56, "V": 2.1, "F": -0.79}, "mean_basin_volumes_Å3": {"Ba": 23.5, "Ca": 11.3, "Co": 9.3, "V": 7.7, "F": 13.6}}, "structure": {"cell": {"a": 13.726, "b": 5.357, "c": 14.858, "beta": 91.6}, "sites": [["Ba", "8f", 0.1916, 0.4565, 0.1198], ["Ca", "4e", 0, 0.943, 0.25], ["Co", "4a", 0, 0, 0], ["V", "8f", 0.1187, 0.4983, 0.3764], ["F", "8f", 0.0108, 0.41, 0.6579], ["F", "8f", 0.0567, 0.0874, 0.1206], ["F", "8f", 0.0838, 0.308, 0.4858], ["F", "8f", 0.1238, 0.2046, 0.9529], ["F", "8f", 0.1264, 0.2185, 0.2976], ["F", "8f", 0.1613, 0.2827, 0.7758], ["F", "8f", 0.2498, 0.45, 0.4165]], "relaxed_in": "r²SCAN+U (U = 2.3 eV on Co and 1 eV on V)", "starting_structure": "a calculated one from the Materials Project"}, "ground_state": {"method": "r²SCAN+U", "program": "our DFT code", "energy_above_hull_meV_per_atom": 0, "magnetic_order": "antiferromagnetic"}, "run_times": {"this_property": ["Our DFT code, r²SCAN+U single point with Bader charges (80 atoms, 48 k-points, spin-polarised): 4.1 min on 32 vCPUs (AMD EPYC)."]}}